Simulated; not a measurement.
{"formula": "Rb2Cd3Br8", "space_group": "C2/m", "property": "Bader charges", "method": {"name": "r²SCAN+rVV10, with Bader's analysis of the density", "program": "our DFT code", "known_error": "In our tests on over 100 crystals, our DFT code's and VASP's mean charges of an element differed by 0.01 e in the median, and by about 0.3 e at most, in perchlorates, where our DFT code's match a calculation with all the electrons."}, "notes": ["A Bader charge is not an oxidation state: in a salt it's usually smaller, and in an alloy it also counts how the atoms share the space.", "Our own script averages the atoms' charges, and gives any maximum of the density on a bond between two like atoms of a non-metal or metalloid to those atoms.", "The remaining notes are on the crystal's structure and ground state.", "The gap of a halide in r²SCAN+rVV10 is typically 25 to 35% too narrow, by our tests."], "values": {"mean_charges_e": {"Rb": 0.86, "Cd": 1.1, "Br": -0.63}, "mean_basin_volumes_Å3": {"Rb": 28.6, "Cd": 17.1, "Br": 38.8}}, "structure": {"cell": {"a": 16.32, "b": 8.133, "c": 7.115, "beta": 107.29}, "sites": [["Rb", "4i", 0.2604, 0, 0.8304], ["Cd", "2a", 0, 0, 0], ["Cd", "4h", 0, 0.2592, 0.5], ["Br", "4i", 0.0997, 0, 0.4004], ["Br", "4i", 0.3903, 0, 0.5471], ["Br", "8j", 0.0963, 0.2378, 0.8916]], "relaxed_in": "r²SCAN+rVV10", "starting_structure": "a calculated one from the Alexandria database"}, "ground_state": {"method": "r²SCAN+rVV10", "program": "our DFT code", "energy_above_hull_meV_per_atom": 44, "magnetic_order": "none"}, "notes_on_the_results": {"notes": ["The basins leave out 7% of the cell, where the density is under 0.001 electrons per bohr³."]}, "run_times": {"this_property": ["Our DFT code, r²SCAN+rVV10 single point with Bader charges (13 atoms, 84 k-points): 19 s on 16 vCPUs (AMD EPYC)."]}}